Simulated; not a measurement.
{"formula": "BiNi2FeO6", "space_group": "R3", "property": "lattice thermal conductivity", "of": {"temperature_K": 300}, "method": {"name": "the phonons' Boltzmann equation with three-phonon, four-phonon and isotope scattering but none by spins, and wave-like tunnelling between branches, on forces from r²SCAN+U", "program": "The DFT code, phono3py 4.13 and FourPhonon 1.3, with our own scripts for the force constants", "known_error": "In our test of r²SCAN near 300 K on 44 crystals that are bonded in three dimensions, it lay typically 13% above single crystals' measured values and 50% above polycrystals', and one in ten was off by a factor of 2. None of those was a metal or a magnet, or held hydrogen."}, "notes": ["The crystal is taken as perfectly ordered, and any mixing of its elements on one kind of site, as in a solid solution, would usually lower the conductivity, and greatly if their masses differ widely.", "The conductivity is a mean over directions, for the perfect lattice as it is at 0 K, whether or not that survives to this temperature.", "The force constants were fitted to the forces in 142 randomly displaced supercells, with Born charges found by perturbation theory with PBEsol+U, on the crystal as relaxed in that, with a U of 3.5 eV on Fe and 6.2 eV on Ni.", "The forces are those of the ferrimagnetic state that was calculated, at 0 K. Heat that the spins carry is left out, and so is their scattering of phonons. That scattering would lower the lattice's part, above all where the spins are disordered. In our test at 300 K, MnF₂, MnO and MnTe, and NiO and Fe₂O₃ with a U, came out at 0.7 to 1.4 times their measured conductivities, but Cr₂O₃ at 3.4 times.", "The strongest bonds set the cubic forces' share, which says little of a loosely held atom.", "The carriers' medians are weighted by the heat that each mode carries, and that of the free path needn't be the product of the other two. These medians follow whichever modes still carry the heat, so more scattering can raise them.", "Branches are counted from the lowest at each wavevector.", "The phonons' mesh has 1,089 wavevectors, and a listed mode's share of the heat is that of all its equivalent wavevectors together. The modes nearest Γ also stand for the longer waves that the mesh misses, so their shares, and those of the lowest frequencies, depend on the mesh.", "Tunnelling between branches is in the conductivity, and is left out of the shares of the heat and of the medians.", "An element's sites are numbered in the order in which the structure lists them.", "The heat capacity and the diffusivity too are the vibrations' alone.", "Wavevectors q are in the reciprocal axes of the conventional cell.", "The vibrations are calculated without spin–orbit coupling, which can shift them with such heavy atoms.", "The remaining notes are on the crystal's structure and ground state.", "A non-collinear magnetic order, of which none was calculated, may be lower.", "In our tests on oxides, the gap in r²SCAN with a U missed measured ones by 0.5 eV on average, and was about as often too wide as too narrow.", "r²SCAN+U can choose the wrong magnetic order, or give one to a crystal that really has none."], "structure": {"cell": {"a": 5.206, "c": 14.03}, "sites": [["Bi", "3a", 0, 0, 0], ["Ni", "3a", 0, 0, 0.2051], ["Ni", "3a", 0, 0, 0.7048], ["Fe", "3a", 0, 0, 0.4975], ["O", "9b", 0.0031, 0.693, 0.1052], ["O", "9b", 0.043, 0.367, 0.2698]], "relaxed_in": "r²SCAN+U (U = 2.4 eV on Ni and 2.5 eV on Fe)", "starting_structure": "a calculated one from the Alexandria database"}, "values": {"conductivity_W_per_m_K": 9.9, "conductivity_by_axis_W_per_m_K": {"a": 9.8, "b": 9.8, "c": 10}, "isotopically_pure_conductivity_W_per_m_K": 10, "conductivity_in_100_nm_grains_W_per_m_K": 4.9, "frequency_below_which_heat_is_carried_in_100_nm_grains_cm-1": {"50%": 79, "90%": 225}, "percent_of_heat_by_the_lowest_three_branches_in_100_nm_grains": 81, "lattice_thermal_diffusivity_mm2_per_s": 3.3, "isochoric_heat_capacity_MJ_per_m3_K": 2.98, "heat_carriers": {"median_free_path_nm": 100, "median_speed_km_per_s": 3.1, "median_lifetime_ps": 26, "percent_of_heat_capacity_that_carries_half_the_heat": 0.38}, "frequency_below_which_heat_is_carried_cm-1": {"50%": 58, "90%": 115}, "percent_of_heat_by_frequency_cm-1": {"0 to 25": 8, "25 to 50": 39, "50 to 75": 22, "75 to 100": 19, "100 to 125": 4, "125 to 150": 0, "150 to 175": 1, "175 to 200": 1, "200 to 225": 2, "over 225": 5}, "percent_of_heat_by_branch": {"1": 31, "2": 27, "3": 33, "4": 0, "5": 1, "6": 1, "7 to 30": 7}, "modes_that_carry_the_most_heat": [{"branch": 3, "at": "q = (1/11, 0, 0)", "equivalent_wavevectors": 6, "frequency_cm-1": 43, "speed_km_per_s": 6.2, "lifetime_ps": 75, "percent_of_heat": 10.0}, {"branch": 3, "at": "q = (0, 0, 1/3)", "equivalent_wavevectors": 2, "frequency_cm-1": 46, "speed_km_per_s": 5.6, "lifetime_ps": 120, "percent_of_heat": 5.7}, {"branch": 2, "at": "q = (1/11, 0, 0)", "equivalent_wavevectors": 6, "frequency_cm-1": 24, "speed_km_per_s": 3.5, "lifetime_ps": 110, "percent_of_heat": 4.5}, {"branch": 1, "at": "q = (1/11, 0, 1/3)", "equivalent_wavevectors": 6, "frequency_cm-1": 33, "speed_km_per_s": 3.1, "lifetime_ps": 120, "percent_of_heat": 4.0}, {"branch": 1, "at": "q = (0, 1/11, 1/3)", "equivalent_wavevectors": 6, "frequency_cm-1": 33, "speed_km_per_s": 3.1, "lifetime_ps": 110, "percent_of_heat": 3.8}, {"branch": 1, "at": "q = (1/11, 0, 0)", "equivalent_wavevectors": 6, "frequency_cm-1": 22, "speed_km_per_s": 3.2, "lifetime_ps": 86, "percent_of_heat": 3.0}, {"branch": 3, "at": "q = (1/11, 1/11, 0)", "equivalent_wavevectors": 6, "frequency_cm-1": 73, "speed_km_per_s": 5.8, "lifetime_ps": 29, "percent_of_heat": 2.7}, {"branch": 2, "at": "q = (0, 1/11, 1/3)", "equivalent_wavevectors": 6, "frequency_cm-1": 35, "speed_km_per_s": 3.3, "lifetime_ps": 65, "percent_of_heat": 2.5}], "heat_capacity_weighted_anharmonic_linewidth_percent_of_frequency": 1.5, "cubic_forces_at_classical_thermal_displacements_percent_of_harmonic": 16, "four_phonon_percent_of_heat_carrying_phonons_scattering": 3, "tunnelling_percent_of_conductivity": 2}, "ground_state": {"method": "r²SCAN+U", "program": "dft", "energy_above_hull_meV_per_atom": 26, "magnetic_order": "ferrimagnetic"}, "notes_on_the_results": {"notes": ["The conductivity would be 3% higher without four-phonon scattering, and unchanged in the relaxation-time approximation.", "Our own correction for the longest sound waves, which phono3py's mesh samples poorly, gives 17% of the conductivity.", "The grains' walls are taken to scatter every phonon. The conductivity in grains includes 0.21 W/(m K) of tunnelling, which was calculated again with the walls' scattering added to the modes' widths.", "By the fitted force constants, the lowest optical mode at Γ is 154 cm⁻¹, moving the atoms mostly along c, with 47% of its kinetic energy on Ni (45% on Ni2) and 36% on Bi; and the lowest mode of the waves that double the cell, at q = (0, 1/2, 1), is 92 cm⁻¹, with 70% of its kinetic energy on Bi, 13% on Ni and 10% on O. A mode can be low because its atoms are heavy, so these shares needn't show which atom is held most loosely.", "A separate calculation of its harmonic spectrum, by frozen waves, found no imaginary mode at its own wavevectors."]}, "run_times": {"this_property": ["Drawing of randomly displaced supercells: 2 s on 4 vCPUs (AMD EPYC).", "r²SCAN+U single point, 146 runs (spin-polarised): from 9 s (30 atoms, 18 k-points) to 57 s (50 atoms, 40 k-points) on 16 vCPUs, summing to 51 min.", "PBEsol+U single point, 3 runs (10 atoms, spin-polarised): from 10 s (98 k-points) to 31 s (8×8×8 k-mesh) on 4 vCPUs (AMD EPYC), summing to 61 s.", "PBEsol+U relaxation (10 atoms, 196 k-points, spin-polarised, 5 steps): 12 s on 16 vCPUs (AMD EPYC).", "PBEsol+U single point with band energies (10 atoms, 7×7×7 k-mesh, bands at 174 k-points, spin-polarised): 19 s on 16 vCPUs (AMD EPYC).", "PBEsol+U single point with band energies, 2 runs (10 atoms, 7×7×7 k-mesh, spin-polarised): 20 s (bands at 7 k-points) and 21 s (bands at 10 k-points) on 4 vCPUs (AMD EPYC).", "PBEsol+U DFPT permittivity and Born charges with their ground state (10 atoms, 7×7×7 k-mesh, further k-points of its own for the field's response, spin-polarised): 57 s on 16 vCPUs (AMD EPYC).", "phono3py and FourPhonon, phonon Boltzmann transport with three-phonon scattering and randomly sampled four-phonon processes, after a fit of force constants to given forces (10 atoms, 1,089 three-phonon q-points): 4.8 min on 16 vCPUs (AMD EPYC).", "Together these used 15 vCPU-hours."]}}